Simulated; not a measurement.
{"material": "amorphous Hf₀.₈Y₀.₂O₁.₉ on Si", "family": "amorphous insulators on silicon, germanium and other cubic channels", "design": {"channel": "Si", "host": "Hf", "guest": "Y", "share": 0.2, "nitrogen": 0}, "what": "one cell of amorphous Hf₀.₈Y₀.₂O₁.₉", "formula": "Hf24Y6O57", "method": "Quenched from the melt with the learned potential PET-MAD, which also gave the vibrations, and relaxed with its cell in r²SCAN (our DFT code). The gap with vibrations is from one snapshot, so its difference from the gap at rest is noisy. A gap is at Γ. It passes over one filled level for every 20 anions, and up to as many empty ones that are spread over fewer than ten atoms. The optical permittivity is from r²SCAN in VASP.", "check_against_measurements": {"summary": "This method failed its check, against internal photoemission from one group on 12 channels and photoemission from seven groups on silicon. Between channels, a change in the insulator's conduction edge over the channel's valence edge was 0.68 eV off (root mean square), where 0.5 was allowed and predicting no change gives 0.70. A change of insulator was 0.69 eV off for electrons, against 0.64, and 0.87 for holes, against 0.92. Without silica, both were about twice as far off as predicting no change. Against internal photoemission, the conduction edges of insulators other than silica lay 0.5 eV too low on silicon, on average, and 0.5 eV too high on germanium. Barriers for holes were 0.7 eV too high on average, and Al₂O₃'s and HfO₂'s on silicon 0.9 to 2.3 eV too high. Nine of the alloy channels weren't compared, SiGe among them. The channel's gap, which the barrier for electrons subtracts, is unchecked, as are the density, the permittivity and the bonds.", "properties": {}}, "caveats": ["By our own rule, a cell is partly crystallised if its cations' strongest Bragg peak is over half a perfect crystal's. Glassy ones have 0.15 to 0.4 of it, and some lie between.", "The hybrid's gaps of these glasses can miss those of real films by about 2 eV either way. Silica's is 9.9 eV against a measured 8.9 (Afanas'ev and Stesmans, 2000)."], "quench_ps": 14.1, "partly_crystallised": false, "density_g_cm3": 7.562, "optical_permittivity_zz": 3.804, "gap_ev": {"r2scan": 4.766, "hse06": 5.808, "dielectric_dependent_pbe0": 6.679, "dielectric_dependent_pbe0_with_vibrations": 6.286}, "cations": {"Hf": {"anions_around": 5.917, "median_bond_angstrom": 2.078}, "Y": {"anions_around": 6.167, "median_bond_angstrom": 2.303}}, "largest_force_left_ev_angstrom": 0.05, "structure_from_learned_potential": {"lattice_angstrom": [[10.791, 0.0, 0.0], [0.0, 10.791, 0.0], [0.0, 0.0, 10.791]], "sites_fractional": [["O", 0.6189, 0.829, 0.3682], ["O", 0.1026, 0.8659, 0.408], ["Hf", 0.5067, 0.3174, 0.148], ["Hf", 0.7203, 0.4936, 0.3257], ["O", 0.8076, 0.858, 0.7935], ["Y", 0.8947, 0.3225, 0.1259], ["Hf", 0.9451, 0.2557, 0.7966], ["O", 0.8525, 0.2633, 0.9436], ["O", 0.669, 0.3806, 0.1006], ["O", 0.0721, 0.3917, 0.7904], ["O", 0.0204, 0.3407, 0.4868], ["O", 0.5275, 0.95, 0.936], ["O", 0.9849, 0.6984, 0.9429], ["O", 0.5438, 0.3988, 0.3164], ["O", 0.9012, 0.1039, 0.3994], ["Hf", 0.5306, 0.1155, 0.8446], ["O", 0.2259, 0.6081, 0.959], ["O", 0.0938, 0.6517, 0.2175], ["Hf", 0.045, 0.4691, 0.6268], ["Y", 0.9246, 0.7398, 0.1386], ["Y", 0.184, 0.0307, 0.7276], ["Hf", 0.0194, 0.7693, 0.5412], ["O", 0.5179, 0.6299, 0.4866], ["Y", 0.6593, 0.4416, 0.7078], ["O", 0.2368, 0.427, 0.5904], ["O", 0.7417, 0.7384, 0.0001], ["O", 0.288, 0.6613, 0.7311], ["O", 0.8169, 0.3294, 0.3196], ["Hf", 0.363, 0.5322, 0.8605], ["Hf", 0.0315, 0.022, 0.3041], ["O", 0.4446, 0.4823, 0.6865], ["Hf", 0.6753, 0.7393, 0.5319], ["O", 0.0907, 0.1486, 0.8765], ["O", 0.1716, 0.8983, 0.8996], ["Hf", 0.196, 0.2773, 0.4422], ["Hf", 0.3278, 0.5942, 0.562], ["Hf", 0.1335, 0.7288, 0.8405], ["O", 0.8896, 0.8887, 0.2682], ["Hf", 0.7247, 0.9292, 0.9658], ["O", 0.8337, 0.5435, 0.1685], ["O", 0.8469, 0.849, 0.5449], ["O", 0.9075, 0.9396, 0.0094], ["O", 0.3906, 0.2581, 0.4928], ["Y", 0.7305, 0.9895, 0.322], ["Hf", 0.6749, 0.562, 0.0436], ["O", 0.5168, 0.5528, 0.9467], ["O", 0.6038, 0.6126, 0.2166], ["O", 0.1081, 0.8491, 0.6747], ["O", 0.2247, 0.4141, 0.3214], ["O", 0.0021, 0.1343, 0.1507], ["Hf", 0.4814, 0.7152, 0.3154], ["O", 0.7657, 0.5133, 0.8851], ["Hf", 0.8465, 0.2563, 0.499], ["Hf", 0.8344, 0.6758, 0.8237], ["O", 0.3865, 0.8678, 0.238], ["O", 0.2568, 0.1122, 0.0581], ["O", 0.313, 0.3517, 0.8513], ["O", 0.1222, 0.6138, 0.5216], ["O", 0.7105, 0.0685, 0.8257], ["O", 0.3184, 0.7284, 0.4311], ["O", 0.6174, 0.8975, 0.6176], ["Hf", 0.3579, 0.2877, 0.6786], ["O", 0.3373, 0.6368, 0.2094], ["O", 0.5231, 0.164, 0.2623], ["O", 0.6644, 0.9863, 0.1325], ["O", 0.1773, 0.1223, 0.3565], ["Hf", 0.2186, 0.7823, 0.2771], ["Hf", 0.768, 0.9851, 0.6612], ["Hf", 0.0747, 0.0129, 0.0222], ["O", 0.5469, 0.2616, 0.7196], ["O", 0.1222, 0.9033, 0.1655], ["O", 0.3403, 0.3846, 0.0882], ["O", 0.8651, 0.3772, 0.6647], ["O", 0.7058, 0.6388, 0.6869], ["O", 0.8992, 0.1329, 0.6557], ["O", 0.1941, 0.197, 0.6208], ["Hf", 0.5589, 0.2503, 0.4301], ["Hf", 0.2122, 0.2729, 0.9884], ["O", 0.0914, 0.3792, 0.0792], ["Hf", 0.2096, 0.5088, 0.1694], ["O", 0.5012, 0.1936, 0.0054], ["Y", 0.4522, 0.0147, 0.1175], ["O", 0.7914, 0.6189, 0.4351], ["O", 0.6873, 0.126, 0.4946], ["O", 0.3647, 0.1073, 0.7625], ["O", 0.6831, 0.3749, 0.5081], ["O", 0.9834, 0.6402, 0.7079]]}, "structure_after_r2scan": {"lattice_angstrom": [[10.755, -0.017, -0.132], [-0.017, 10.684, 0.094], [-0.132, 0.094, 10.951]], "sites_fractional": [["O", 0.6185, 0.8294, 0.3673], ["O", 0.1005, 0.8606, 0.4072], ["Hf", 0.5059, 0.3162, 0.1475], ["Hf", 0.7246, 0.4943, 0.3241], ["O", 0.8052, 0.8579, 0.794], ["Y", 0.8935, 0.3239, 0.1238], ["Hf", 0.9387, 0.2533, 0.7974], ["O", 0.8506, 0.2627, 0.943], ["O", 0.6688, 0.3798, 0.1018], ["O", 0.0763, 0.3842, 0.7943], ["O", 0.0213, 0.3411, 0.4917], ["O", 0.5271, 0.9502, 0.9345], ["O", 0.9862, 0.6976, 0.9427], ["O", 0.5465, 0.3962, 0.3134], ["O", 0.9011, 0.1026, 0.3988], ["Hf", 0.5321, 0.1199, 0.8488], ["O", 0.227, 0.6055, 0.955], ["O", 0.0945, 0.6501, 0.2139], ["Hf", 0.0477, 0.4674, 0.6311], ["Y", 0.9269, 0.7441, 0.1354], ["Y", 0.1828, 0.0318, 0.7322], ["Hf", 0.017, 0.7705, 0.5422], ["O", 0.5212, 0.6255, 0.4851], ["Y", 0.6626, 0.442, 0.6996], ["O", 0.239, 0.4294, 0.5923], ["O", 0.7445, 0.7389, 0.9981], ["O", 0.2878, 0.6666, 0.731], ["O", 0.8201, 0.3288, 0.3185], ["Hf", 0.3667, 0.5384, 0.8595], ["Hf", 0.0291, 0.0208, 0.3041], ["O", 0.4483, 0.4886, 0.69], ["Hf", 0.6765, 0.7387, 0.5293], ["O", 0.0862, 0.1473, 0.8752], ["O", 0.1692, 0.8988, 0.9033], ["Hf", 0.1951, 0.2759, 0.4454], ["Hf", 0.3287, 0.5991, 0.5666], ["Hf", 0.1325, 0.7291, 0.8411], ["O", 0.8871, 0.887, 0.2681], ["Hf", 0.7267, 0.9297, 0.9636], ["O", 0.8358, 0.5442, 0.1689], ["O", 0.8442, 0.8529, 0.5459], ["O", 0.9088, 0.9402, 0.0106], ["O", 0.3913, 0.2617, 0.4957], ["Y", 0.7291, 0.9905, 0.3186], ["Hf", 0.6758, 0.5635, 0.0441], ["O", 0.5112, 0.5654, 0.9594], ["O", 0.6069, 0.6142, 0.2159], ["O", 0.1066, 0.8518, 0.6744], ["O", 0.2176, 0.4089, 0.319], ["O", 0.0005, 0.1337, 0.1517], ["Hf", 0.4822, 0.7109, 0.3145], ["O", 0.7583, 0.5134, 0.8858], ["Hf", 0.8487, 0.2536, 0.497], ["Hf", 0.8349, 0.6748, 0.8249], ["O", 0.3856, 0.8637, 0.2335], ["O", 0.2543, 0.1188, 0.0533], ["O", 0.3198, 0.3552, 0.8504], ["O", 0.1207, 0.6154, 0.5258], ["O", 0.7099, 0.0691, 0.8219], ["O", 0.3208, 0.7293, 0.4315], ["O", 0.6123, 0.8903, 0.6165], ["Hf", 0.3604, 0.2902, 0.68], ["O", 0.3366, 0.6315, 0.215], ["O", 0.5217, 0.1601, 0.2624], ["O", 0.666, 0.9853, 0.1284], ["O", 0.175, 0.1196, 0.3644], ["Hf", 0.2181, 0.7794, 0.2791], ["Hf", 0.7608, 0.9847, 0.6589], ["Hf", 0.0783, 0.0157, 0.025], ["O", 0.5496, 0.2633, 0.7202], ["O", 0.1212, 0.9043, 0.1687], ["O", 0.3378, 0.3835, 0.0873], ["O", 0.8674, 0.3794, 0.6645], ["O", 0.7119, 0.6381, 0.6831], ["O", 0.8975, 0.1318, 0.6556], ["O", 0.1962, 0.198, 0.6232], ["Hf", 0.5562, 0.2471, 0.4282], ["Hf", 0.2067, 0.2815, 0.9779], ["O", 0.0881, 0.382, 0.0727], ["Hf", 0.208, 0.5055, 0.1681], ["O", 0.5047, 0.1943, 0.0075], ["Y", 0.4537, 0.0112, 0.1136], ["O", 0.7958, 0.6173, 0.4363], ["O", 0.6862, 0.1201, 0.4943], ["O", 0.3656, 0.1097, 0.767], ["O", 0.6853, 0.3692, 0.505], ["O", 0.9848, 0.6387, 0.7116]]}, "run_times": ["r²SCAN and HSE06 on the channel's crystal in our DFT code (8 atoms): 26 s on 16 vCPUs (Intel Xeon).", "melt, quench and vibrations of the glass with PET-MAD, 6 runs (87 atoms): 1,227 to 1,283 s each on 4 vCPUs (AMD EPYC).", "r²SCAN relaxation of the glass in our DFT code, 6 runs (87 atoms): 89 to 566 s each on 16 vCPUs (AMD EPYC, Intel Xeon).", "levels of the glass in our DFT code, once with HSE06 and twice with dielectric-dependent PBE0, 6 runs (87 atoms): 328 to 394 s each on 16 vCPUs (AMD EPYC).", "melt and quench of the insulator on the channel with PET-MAD, 10 runs (220 atoms): 1,067 to 1,409 s each on 16 vCPUs (AMD EPYC).", "r²SCAN relaxation of the stack in our DFT code, 10 runs (220 atoms): 139 to 474 s each on 16 vCPUs (AMD EPYC, Intel Xeon)."]}